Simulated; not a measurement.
{"formula": "Cs2CrF6", "space_group": "Fm-3m", "property": "electric field gradients and quadrupole couplings", "method": {"name": "r²SCAN+U (U = 1 eV on Cr)", "program": "dft", "known_error": "In our tests on 74 crystals, none a known magnet or with a U, 83 quadrupole couplings lay typically 10% from the measured ones, but small ones can be far off, and in four salts with nearly degenerate d orbitals Fe's Mössbauer splittings were mostly 1.6 to 3 times too large."}, "notes": ["The gradients are for atoms at rest. Vzz is the tensor's principal value of largest size. A coupling is the size of eQVzz/h, for the isotope's tabulated quadrupole moment Q (Stone, IAEA, INDC(NDS)-0833, 2021).", "The gradients are those of the magnetic state, whose order, uneven filling of the orbitals or slight distortion can give a site a gradient or an asymmetry that the structure's symmetry forbids. Where it makes a site's atoms differ, the largest is given. An NQR line leaves out the hyperfine field of that order, which would split it.", "The remaining notes are on the crystal's structure and ground state.", "In our tests on five chlorides and bromides, the gap in r²SCAN with a U was up to 1.5 eV too narrow. We have tested no fluoride, whose gap may be several eV too narrow.", "r²SCAN+U can choose the wrong magnetic order, or give one to a crystal that really has none."], "caution": "The crystal's structure or ground state is in some doubt; see the notes after the results.", "structure": {"cell": {"a": 8.959}, "sites": [["Cs", "8c", 0.25, 0.25, 0.25], ["Cr", "4a", 0, 0, 0], ["F", "24e", 0.2044, 0, 0]], "relaxed_in": "r²SCAN+U (U = 1 eV on Cr)", "starting_structure": "a calculated one from the Materials Project"}, "values": {"sites": {"Cs": {"Vzz_1e21_V_per_m2": 0.82, "asymmetry": 0.0, "isotope": "133Cs", "quadrupole_coupling_size_MHz": 0.068, "highest_NQR_line_MHz": 0.015}, "Cr": {"Vzz_1e21_V_per_m2": 10.9, "asymmetry": 0.0, "isotope": "53Cr", "quadrupole_coupling_size_MHz": 39.6, "highest_NQR_line_MHz": 19.8}, "F": {"Vzz_1e21_V_per_m2": 8.87, "asymmetry": 0.44, "Vzz_axis": "along ⟨100⟩ (towards a neighbouring Cr)"}}}, "ground_state": {"method": "r²SCAN+U", "program": "dft", "energy_above_hull_meV_per_atom": 0, "magnetic_order": "ferromagnetic", "kind_of_order_is_decided_in_this_method": false}, "notes_on_the_results": {"notes": ["By Löwdin's projections, F's p orbital along the axis of Vzz holds 1.77 electrons, and the two across it 1.89 each on average. These counts move charge from anions to cations, so they compare only between sites with like neighbours, and to about 0.03 electron. In our tests an imbalance of under 0.2 electron followed the gradient poorly.", "The remaining notes are on the crystal's structure and ground state.", "The magnetic order is undecided, since the lowest states are too close to rank with confidence.", "The electrons with a U may settle in several states, and this is the lowest that a search found in this cell."]}, "run_times": {"this_property": ["r²SCAN+U single point with electric field gradients (9 atoms, 6×6×6 k-mesh, spin-polarised): 16 s on 4 vCPUs (AMD EPYC).", "r²SCAN+U single point (9 atoms, 6×6×6 k-mesh, spin-polarised): 23 s on 4 vCPUs (AMD EPYC).", "Together these used 2.6 vCPU-minutes."]}}